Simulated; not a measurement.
{"formula": "CsZnAcF6", "space_group": "Imma", "property": "Bader charges", "method": {"name": "r²SCAN, with Bader's analysis of the density", "program": "our DFT code", "known_error": "In our tests on over 100 crystals, our DFT code's and VASP's mean charges of an element differed by 0.01 e in the median, and by about 0.3 e at most, in perchlorates, where our DFT code's match a calculation with all the electrons."}, "notes": ["A Bader charge is not an oxidation state: in a salt it's usually smaller, and in an alloy it also counts how the atoms share the space.", "Our own script averages the atoms' charges, and gives any maximum of the density on a bond between two like atoms of a non-metal or metalloid to those atoms.", "The values leave out spin–orbit coupling.", "The remaining notes are on the crystal's structure and ground state.", "The gap of a halide in r²SCAN is typically 25 to 35% too narrow, by our tests."], "values": {"mean_charges_e": {"Cs": 0.93, "Zn": 1.51, "Ac": 2.48, "F": -0.82}, "mean_basin_volumes_Å3": {"Cs": 36.0, "Zn": 9.0, "Ac": 21.9, "F": 15.9}}, "structure": {"cell": {"a": 7.666, "b": 8.315, "c": 10.353}, "sites": [["Cs", "4e", 0, 0.25, 0.5818], ["Zn", "4c", 0.25, 0.25, 0.25], ["Ac", "4a", 0, 0, 0], ["F", "4e", 0, 0.25, 0.1681], ["F", "4e", 0, 0.25, 0.8762], ["F", "16j", 0.2263, 0.0749, 0.3828]], "relaxed_in": "r²SCAN", "starting_structure": "a calculated one from the Alexandria database"}, "ground_state": {"method": "r²SCAN", "program": "our DFT code", "energy_above_hull_meV_per_atom": 87, "magnetic_order": "none"}, "run_times": {"this_property": ["Our DFT code, r²SCAN single point with Bader charges (18 atoms, 5×5×5 k-mesh): 86 s on 4 vCPUs (Intel Xeon)."]}}